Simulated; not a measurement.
{"formula": "Na4CaU3N8", "space_group": "R-3m", "property": "orbital make-up of the electronic states", "method": {"name": "r²SCAN, with Löwdin's projections of the states", "program": "our DFT code", "known_error": "In our tests on 61 crystals, our DFT code and VASP agreed within 0.05 eV on a centre and 1 point on a share nine times in ten, but another choice of orbitals often changes a share by 10 to 60% of itself, and typically moves a centre by 0.1 eV, or by 0.3 for an early metal's d and 0.7 for a metal's p."}, "notes": ["Our DFT code projects the states on free atoms' orbitals, made orthogonal by Löwdin's method, and our own script averages over energy, so counts and shares are approximate.", "A shell's centre is the mean energy of the middle 80% of its filled states, over all its element's atoms, and its marks are the means around their 10% and 90% points. Its count includes its share of the bonds, so a formally empty shell has one too.", "What a shell has below the lowest energy that is counted, as in the 2s bands of N, O and F, is left out, so its count can be short.", "Energies are from the valence-band top, and states are counted down to −12 eV. A shell may have gaps between its marks, so its centre is a mean and needn't be a level. Weight in a distant band can pull a mark far out, and the centre too.", "In reality the 5f states of U are much changed by spin–orbit coupling and by correlation, which are left out, so their figures are only a rough guide.", "The shares of the highest filled and the lowest empty state are means over any states that are degenerate with them. Those within 0.3 eV can differ, since a flatter band nearby can outweigh that state.", "The rest of the states lies in shells that aren't named, such as most elements' outer s, or in no orbital, as between the atoms. Most metals' empty p shells aren't projected on, so their neighbours' counts and shares take in part of that weight.", "The empty d shell of Ca is projected on for the shares, and not for the counts.", "The d shells of Ca and U are wide enough to take in part of the neighbours' states, so their weight in the filled states can be too high.", "The remaining notes are on the crystal's structure and ground state.", "In our tests against measurement, r²SCAN bound U₂N₃ too strongly, by 0.12 to 0.15 eV per atom, though it had UN's formation energy right.", "The gap in r²SCAN is typically 20 to 30% too narrow, by our tests.", "With spin–orbit coupling a gap in r²SCAN is usually too narrow, so it needn't be nearer the real one than the gap without."], "values": {"filled_shells": {"U 6d": {"electrons_per_atom": 2.1, "centre_eV": -2.83, "lower_mark_eV": -5.8, "upper_mark_eV": -1.2}, "U 5f": {"electrons_per_atom": 2.6, "centre_eV": -1.47, "lower_mark_eV": -3.4, "upper_mark_eV": -0.6}, "N 2p": {"electrons_per_atom": 3.9, "centre_eV": -1.93, "lower_mark_eV": -3.4, "upper_mark_eV": -0.6}}, "shares_within_0.3_eV_of_the_valence_band_top_percent": {"N 2p": 80, "U 5f": 12, "U 6d": 2, "Ca 3d": 1, "the rest": 5}, "shares_within_0.3_eV_of_the_conduction_band_bottom_percent": {"U 5f": 94, "N 2p": 2, "U 6d": 1, "Ca 3d": 1, "the rest": 2}, "shares_of_the_highest_filled_state_percent": {"N 2p": 83, "U 5f": 13, "U 6d": 1, "the rest": 4}, "shares_of_the_lowest_empty_state_percent": {"U 5f": 96, "N 2p": 2, "the rest": 2}}, "structure": {"cell": {"a": 6.961, "c": 16.728}, "sites": [["Na", "3a", 0, 0, 0], ["Na", "9e", 0.5, 0, 0], ["Ca", "3b", 0, 0, 0.5], ["U", "9d", 0.5, 0, 0.5], ["N", "6c", 0, 0, 0.2312], ["N", "18h", 0.1491, 0.8509, 0.106]], "relaxed_in": "r²SCAN", "starting_structure": "a calculated one from the Alexandria database"}, "ground_state": {"method": "r²SCAN", "program": "our DFT code", "energy_above_hull_meV_per_atom": 0, "magnetic_order": "none"}, "run_times": {"this_property": ["Our DFT code, r²SCAN single point with density of states, 2 runs (16 atoms, 5×5×5 k-mesh, 10×10×10 k-mesh for the density of states): 20 to 27 s each on 16 vCPUs (Intel Xeon).", "Of these, the runs added for the analysis of the shells (methods run: r²SCAN) used 7.2 vCPU-minutes.", "Of these, the runs added for the analysis of the band edges (methods run: r²SCAN) used 5.3 vCPU-minutes.", "A calculation may also rest on runs that weren't added for it."]}}